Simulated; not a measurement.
{"fragment": "RuOF4", "formula": "RuOF4", "covered_by": "Zn*, 16 in the cell, or 15.7 a nm²", "face": "Ru(0001)", "about": "Part of a network of reactions for the thermal atomic layer deposition of Ru on itself. The slab was cut from the crystal at rev-vdW-DF2's lattice (a = 2.711, c = 4.276 Å), and is 6.4 Å thick, with its lowest 50% of atoms held. In rev-vdW-DF2's tests of this slab with Cl, CO and an adatom, a finer k-mesh than the energies' moved an energy of adsorption by up to 0.01 eV (0.5%), a wider cell (where the site was the same) by 0.01 eV (0.6%), and more held layers by 0.07 eV (3.3%), where the percentages are of those energies' mean size.", "method": "Plane-wave PAW DFT in our DFT code. rev-vdW-DF2 made the structures and vibrations, from starts that learned potentials proposed, and r²SCAN+rVV10, optB88-vdW and RPBE are single points on those structures. optB88-vdW is close kin to rev-vdW-DF2, so their agreement shows little. RPBE has no dispersion, so it binds large fragments too weakly, to the slab and to each other. A star marks what is adsorbed. Energies are electronic, with no zero-point energy unless they say so. PET-MAD ran with D3 dispersion. The slab is Ru64, with its lowest 32 atoms held, in a cell of 1.02 nm² by 25 Å, with a dipole correction. Its k-mesh is 2×2 shifted for structures and 3×3 shifted for energies, which are extrapolated from a Gaussian smearing of 0.2 eV. Each energy had a search for lower electronic states. rev-vdW-DF2's also tested for a magnet, and the other methods have spin only where it found one. In a bond or a structure the slab's atoms are marked (s) and the layer's (l), and z is from the slab's highest atom under the layer alone. Atoms count as bonded within 1.22 times the sum of their covalent radii plus 0.1 Å, and hollows of different stacking aren't told apart. Wavenumbers are with the slab held still, so by the reduced mass the stretch of a bond to one of its atoms is too low, by up to about half where that atom is much the lighter. The layer is held still too, so the stretch of a heavy atom's bond to one of its light atoms can be several times too low. The layer serves as the surface. Its atoms stay near their places in the lowest arrangement found in which all touch the slab, and none of the slab's moves by over about 1.8 Å. Each energy is taken against that layer alone. Whatever the equation names is added to the whole layer. Whether such a layer would form, or last at a process's temperature, isn't tested here.", "the_layer_alone_in_rev-vdW-DF2": {"copies_by_their_bonds": {"Zn to 3 Ru": 16}, "contacts_of_bonding_length_between_copies": {"Zn–Zn": 48}}, "known_errors": ["Against 9 binding energies of H, O and small molecules on Ru, Rh and Ir, derived from measurements, the mean absolute error was 0.33 eV (29% of the mean size) in rev-vdW-DF2, 0.49 (43%) in r²SCAN+rVV10, 0.33 (29%) in optB88-vdW and 0.29 (25%) in RPBE. In rev-vdW-DF2, all of them were too strong. RPBE's error is mostly that of NH₃ and two alkanes, which it binds too weakly or not at all. In rev-vdW-DF2, 7 differences between them of over 0.2 eV (0.61 on average) were 25% off, and 100% had the right sign. So rev-vdW-DF2 missed our pass mark (0.2 eV and 25%, with differences under 50% off and 85% right in sign). Trends between faces are barely tested. No measured case had a halogen, a precursor or a large ligand, or was on Mo or a compound.", "In all 26 whole reactions that were checked against tabulated enthalpies (of metal halides, carbonyls and RuO₄), all four methods put the way from the gaseous precursor to the film too far uphill, by a mean 1.6 to 1.9 eV a molecule (47% to 57% of the mean size). Their spread doesn't show this error, and how it's shared among the steps is unknown.", "That check is of clean faces. Among spectators only two values were checked, water's binding among O on Ru and CO's barrier to burning among O on Rh (with 0.44 of a layer, against the measured 0.5), and the mean absolute error was 0.18 eV (20% of the mean size) in rev-vdW-DF2, 0.33 (37%) in r²SCAN+rVV10, 0.18 (21%) in optB88-vdW and 0.27 (30%) in RPBE. These are too few for a pass.", "A lower arrangement may exist. A fragment that is no step's reactant has seldom had such a start.", "Of 161 random states and tops on covered faces, a search twice as long from another seed found one lower by over 0.1 eV for 29 (18%), by 1.12 eV at most, and only a higher one for 25. It found one for 1 of the 2 that had none.", "In 14 random cases with no spin in the narrower cells, VASP's r²SCAN+rVV10 gave the saddles' heights over their two ends within 0.008 eV of this program's on average (1.0% of their mean size), and 0.04 eV at worst."], "search": "The learned potential PET-MAD relaxed 112 starts, and then 96 changes to the lowest. The starts brought the free molecule down onto the layer, and as that could bond its centre to the surface, 72 more were docked. Another learned potential relaxed the lowest again, with more starts. DFT relaxed 5 of the proposed structures.", "reaction": "RuOF4(g) → RuOF4*", "its_energy_eV": {"covered": {"rev-vdW-DF2": -2.8, "r²SCAN+rVV10": -3.72, "optB88-vdW": -3.05, "RPBE": -1.64, "range": "2.08 eV, 74% of their mean size (0.92 eV without RPBE)", "signs": "agree"}, "clean": {"rev-vdW-DF2": -4.61, "r²SCAN+rVV10": -5.4, "optB88-vdW": -4.69, "RPBE": -2.98}}, "rise_from_the_clean_face_eV": {"rev-vdW-DF2": 1.81, "r²SCAN+rVV10": 1.68, "optB88-vdW": 1.64, "RPBE": 1.34, "range": "0.47 eV, 29% of their mean size (0.17 eV without RPBE)", "signs": "agree"}, "in_rev-vdW-DF2": {"bonded": "F to 1 Zn (×2); O to 3 Zn", "bonded_on_the_clean_face": "Ru to 3 Ru; F to 1 Ru (×3); O to 2 Ru", "bonds_to_the_slab_Å": {"F2–Zn(l)": [2.17], "F3–Zn(l)": [2.05], "O6–Zn(l)": [1.99, 2.06, 2.08]}, "own_bonds_Å": {"Ru1–F2": 2.01, "Ru1–F3": 2.03, "Ru1–F4": 1.88, "Ru1–F5": 1.87, "Ru1–O6": 1.92}, "bader_charge_e": -1.7, "bader_charges_e": {"Ru1": 1.8, "F2": -0.68, "F3": -0.69, "F4": -0.57, "F5": -0.56, "O6": -1.01}, "work_function_eV": {"the_layer_alone": 4.74, "with_it": 5.79}, "moment_of_the_cell_μB": 1.7, "wavenumbers_cm-1": "41 44 52 82 97 150 179 198 209 239 278 319 366 386 430 583 591 625", "structure_Å": "Ru1 0.00 0.00 5.03; F2 -0.64 -1.74 4.25; F3 1.77 -0.51 4.18; F4 0.79 1.57 5.71; F5 -1.66 0.29 5.86; O6 -0.48 0.66 3.29; Zn(l) -0.66 -1.09 2.18; Zn(l) 2.15 -0.95 2.21; Zn(l) -2.06 1.47 2.25; Zn(l) 0.88 1.55 2.15"}, "notes": ["RuOF4* is bound differently on the clean face (Ru to 3 Ru; F to 1 Ru (×3); O to 2 Ru), so the two faces' values are of unlike states."], "doubts": ["Some of these results are doubtful; see the notes after them."], "notes_on_the_results": {"doubts": ["In rev-vdW-DF2 2 of 5 starts of RuOF4* didn't stay as they were. The lowest of those became RuOF3* + F*, 0.78 eV below the given state, which may be short-lived."]}, "run_times": ["a search for a fragment's layers with the learned potential PET-MAD (82 atoms): 614 s on 16 vCPUs (AMD EPYC).", "anneals by molecular dynamics, and relaxations with a learned potential, and not DFT (80 atoms): 106 s on one shared H100.", "relaxations with a learned potential, and not DFT, 2 runs (80 to 86 atoms): 1 to 11 s each on one shared H100.", "rev-vdW-DF2 relaxation of a slab in our DFT code, 7 runs (80 to 86 atoms): 33 to 1,036 s each on 16 vCPUs (AMD EPYC, Intel Xeon).", "rev-vdW-DF2 single point on a slab in our DFT code, with a search for lower electronic states, 4 runs (80 to 86 atoms): 26 to 571 s each on 16 vCPUs (AMD EPYC, Intel Xeon).", "a search for a fragment's poses with the learned potential PET-MAD (86 atoms): 1,151 s on 16 vCPUs (Intel Xeon).", "r²SCAN+rVV10 single point on a slab in our DFT code, with a search for lower electronic states, 2 runs (80 to 86 atoms): 198 to 1,183 s each on 16 vCPUs (AMD EPYC, Intel Xeon).", "optB88-vdW single point on a slab in our DFT code, with a search for lower electronic states, 2 runs (80 to 86 atoms): 58 to 386 s each on 16 vCPUs (AMD EPYC, Intel Xeon).", "RPBE single point on a slab in our DFT code, with a search for lower electronic states, 2 runs (80 to 86 atoms): 85 to 289 s each on 16 vCPUs (Intel Xeon).", "rev-vdW-DF2 force constants of an adsorbate by finite differences in our DFT code (86 atoms): 2,786 s on 16 vCPUs (Intel Xeon)."]}